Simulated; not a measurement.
{"formula": "BeSiN2", "space_group": "Pna2_1", "property": "point defect", "of": {"defect": "N vacancy", "site": ["N", "4a", 0.0791, 0.6221, 0.374]}, "method": {"name": "HSE06 supercell at one k-point, with the atoms held where r²SCAN left them after a search in PBEsol, and corrected for its size", "program": "VASP 6.6.1, with our DFT code for the band gap and the permittivities, and pydefect 0.10.1 for the correction", "known_error": "Seven anion vacancies' levels were 0.5 eV from measured ones on average."}, "notes": ["The remaining notes are on the crystal's structure and ground state.", "The gap in r²SCAN is typically 20 to 30% too narrow, by our tests."], "caution": "Some of these results are doubtful; see the notes after them.", "structure": {"cell": {"a": 4.971, "b": 5.741, "c": 4.673}, "sites": [["Be", "4a", 0.083, 0.1253, 0], ["Si", "4a", 0.0851, 0.6251, -0.0003], ["N", "4a", 0.0847, 0.1281, 0.3795], ["N", "4a", 0.0791, 0.6221, 0.374]], "relaxed_in": "r²SCAN", "starting_structure": "a measured one from the Crystallography Open Database"}, "values": {"host_band_gap_eV": 6.5, "stable_charges": [3, 1, 0, -1, -2, -3], "transition_levels": [{"charges": "+3/+1", "above_valence_band_eV": 0.96, "below_conduction_band_eV": 5.54}, {"charges": "+1/0", "above_valence_band_eV": 4.5, "below_conduction_band_eV": 2.0}, {"charges": "0/-1", "above_valence_band_eV": 4.89, "below_conduction_band_eV": 1.61}, {"charges": "-1/-2", "above_valence_band_eV": 5.73, "below_conduction_band_eV": 0.77}, {"charges": "-2/-3", "above_valence_band_eV": 6.3, "below_conduction_band_eV": 0.2}]}, "ground_state": {"method": "r²SCAN", "program": "our DFT code", "energy_above_hull_meV_per_atom": 0, "magnetic_order": "none"}, "notes_on_the_results": {"notes": ["Charges from +3 to −3 were calculated, in a supercell of 128 atoms whose images lie 11.0 Å apart. There, at one mean-value k-point, away from Γ, VASP relaxed 20 defect structures with PBEsol, and then, with r²SCAN, the best at each charge that the defect held. A relaxation stops, often at its first step in the second functional, once it is predicted to gain under 4 meV more in the first or 8 meV in the second, and that gain is counted. One that runs out of steps may have up to 50 meV left. The size correction (after Kumagai and Oba) uses a static permittivity of 8.0 to 9.1 by axis. Of two sites it is on the one that is lowest at a charge of +3, by 0.26 eV in PBEsol. Its other charges were started only there, and on another site its levels may differ.", "VASP then ran HSE06 on seven of the defect's structures and on the perfect cell, with the atoms held. Those are the states that were stable in r²SCAN or might become so, and the hybrid hasn't tested any other charge. The valence-band top is the perfect cell's highest level, moved by r²SCAN's step from its k-point to the true top, and the gap of 6.5 eV is HSE06's by our DFT code.", "As the Fermi level rises through the gap, the defect's charge goes from +3 to +1, then 0, then −1, then −2, then −3. (+3/+1) lies 0.96 eV above the valence-band top and 5.54 eV below the conduction-band bottom. It takes more than one electron at once (negative U), and there the charge +2 lies 0.28 eV higher. (+1/0) lies 4.50 eV above the valence-band top and 2.00 eV below the conduction-band bottom. (0/−1) lies 4.89 eV above the valence-band top and 1.61 eV below the conduction-band bottom. (−1/−2) lies 5.73 eV above the valence-band top and 0.77 eV below the conduction-band bottom. (−2/−3) lies 6.30 eV above the valence-band top and 0.20 eV below the conduction-band bottom.", "Counting from the valence-band top, the study from r²SCAN's energies, in the same gap, has (+3/+1) at 1.02 eV; (+1/0) at 4.57 eV; (0/−1) at 5.05 eV; (−1/−2) at 5.71 eV; (−2/−3) at 6.40 eV.", "At a charge of +3, its 2 nearest Si (at first 1.74 Å away) move by 0.4 to 0.8 Å outwards, and its 2 nearest Be (at first 1.77 Å away) move about 0.4 Å outwards. At a charge of +1, its 2 nearest Si (at first 1.74 Å away) move about 0.05 Å inwards, and its 2 nearest Be (at first 1.77 Å away) move about 0.3 Å outwards. At a charge of 0, with one unpaired electron and 35% of the atoms' spin on one Si, its 2 nearest Si (at first 1.74 Å away) move by up to 0.2 Å inwards, and its 2 nearest Be (at first 1.77 Å away) move about 0.15 Å outwards. At a charge of −1, its 2 nearest Si (at first 1.74 Å away) move by up to 0.4 Å inwards, and its 2 nearest Be (at first 1.77 Å away) move about 0.1 Å outwards. At a charge of −2, with one unpaired electron and 68% of the atoms' spin on two Be, one Si and one N, its 2 nearest Si (at first 1.74 Å away) move by up to 0.5 Å inwards, and its 2 nearest Be (at first 1.77 Å away) move about 0.05 Å outwards.", "That near the conduction-band bottom, and at so high a charge, (−2/−3) may not lie in the gap at all, given the error of the correction for the cell's size.", "HSE06 often makes so wide a gap too narrow, by a few tenths of an eV or, in the widest, by over 2 eV, so levels may lie further from one edge or both than is given, and one just inside the true gap may be missed."]}, "run_times": {"this_property": ["Our DFT code, r²SCAN single point (16 atoms, 72 k-points): 4 s on 4 vCPUs (AMD EPYC).", "Our DFT code, HSE06 single point with band energies (16 atoms, 54 k-points, bands at 3 k-points): 18 s on 16 vCPUs (AMD EPYC).", "Our DFT code, r²SCAN single point with band energies (16 atoms, 180 k-points, bands at 4 k-points): 16 s on 4 vCPUs (AMD EPYC).", "Our DFT code, r²SCAN DFPT Γ-point phonons, permittivity and Born charges with their ground state (16 atoms, 72 k-points, further k-points of its own for the field's response): 11 s on 16 vCPUs (AMD EPYC).", "pydefect, finite-size charge corrections, 29 runs: 2 to 3 s each on 4 vCPUs, summing to 63 s.", "Its runs, timed or not, include those on the perfect crystal, and the semilocal search for the defect's structures."]}}